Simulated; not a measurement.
{"material": "amorphous BeO on InP", "family": "amorphous insulators on silicon, germanium and other cubic channels", "design": {"channel": "InP", "host": "Be", "guest": null, "share": 0.5, "nitrogen": 0}, "what": "one periodic stack of amorphous BeO and InP(001), with two interfaces", "formula": "Be105In48O117P40", "method": "A stack is periodic, with two abrupt interfaces on InP(001), and has no native oxide, interlayer, hydrogen or fixed charge. Both of the channel's faces end in In. The insulator has just enough extra anions to take the electrons of the faces' cut bonds. The insulator was melted and quenched between the faces by the learned potential PET-MAD, with every mass set to 25 u, under restraints that keep the channel whole, its back bonds free of anions, the anions apart and the film unpolarised. Then r²SCAN relaxed it for up to about eight steps at one k-point, with the channel's inner planes held, and lined up the two sides by the potentials at their atoms. The insulator's edges are medians over 6 cells of the glass alone, which PET-MAD quenched and r²SCAN relaxed. They are from PBE0 with 1/ε∞ of exact exchange, in one snapshot of PET-MAD's zero-point and 300 K vibrations. The channel's edges are HSE06's at r²SCAN's lattice, with the valence edge raised as spin–orbit coupling raises r²SCAN's. The code is our DFT code, but for the channel's lattice and spin–orbit shift and the glass's ε∞, which are VASP's.", "check_against_measurements": {"summary": "This method failed its check, against internal photoemission from one group on 12 channels and photoemission from seven groups on silicon. Between channels, a change in the insulator's conduction edge over the channel's valence edge was 0.68 eV off (root mean square), where 0.5 was allowed and predicting no change gives 0.70. A change of insulator was 0.69 eV off for electrons, against 0.64, and 0.87 for holes, against 0.92. Without silica, both were about twice as far off as predicting no change. Against internal photoemission, the conduction edges of insulators other than silica lay 0.5 eV too low on silicon, on average, and 0.5 eV too high on germanium. Barriers for holes were 0.7 eV too high on average, and Al₂O₃'s and HfO₂'s on silicon 0.9 to 2.3 eV too high. Nine of the alloy channels weren't compared, SiGe among them. The channel's gap, which the barrier for electrons subtracts, is unchecked, as are the density, the permittivity and the bonds.", "properties": {}}, "caveats": ["The potential feels no long-range field, and it sets where the ions near the interface end up, and so the interface's dipole. Melting eight pairs again in r²SCAN moved their mean barriers by up to 0.7 eV, and the standard errors leave that out.", "A stack has a gap if r²SCAN gives it over 0.3 eV at its one k-point. The others are averaged in, and the mean is unsound if they are the majority.", "By our own rule, a cell is partly crystallised if its cations' strongest Bragg peak is over half a perfect crystal's. Glassy ones have 0.15 to 0.4 of it, and some lie between.", "The hybrid's gaps of these glasses can miss those of real films by about 2 eV either way. Silica's is 9.9 eV against a measured 8.9 (Afanas'ev and Stesmans, 2000)."], "this_stack": {"electron_barrier_ev": 4.237, "hole_barrier_ev": 2.769, "r2scan_gap_at_one_k_point_ev": 1.869}, "mean_of_all_stacks": {"electron_barrier_ev": 4.025, "hole_barrier_ev": 2.981, "percent_with_a_gap": 100.0}, "partly_crystallised": false, "strongest_bragg_peak_of_the_cations": 0.119, "mean_atom_of_the_channel_faces": {"bonds_to_insulator_anions": 2.188, "bonds_to_insulator_cations": 0.5, "bonds_along_the_face": 0.0, "share_with_under_four_bonds": 0.0}, "largest_force_left_ev_angstrom": 0.063, "quench_ps": 14.7, "structure_from_learned_potential": {"lattice_angstrom": [[11.81, 0.0, 0.0], [0.0, 11.81, 0.0], [0.0, 0.0, 32.402]], "sites_fractional": [["In", 0.0068, 0.043, 0.4612], ["In", 0.2576, 0.2434, 0.4463], ["In", 0.0357, 0.5372, 0.4507], ["In", 0.2625, 0.7737, 0.4623], ["In", 0.5149, 0.9825, 0.4571], ["In", 0.7938, 0.2691, 0.459], ["In", 0.5219, 0.4991, 0.4501], ["In", 0.738, 0.7371, 0.4539], ["P", 0.131, 0.381, 0.4079], ["P", 0.3945, 0.1174, 0.4104], ["P", 0.1245, 0.8924, 0.4171], ["P", 0.3785, 0.6282, 0.4138], ["P", 0.6461, 0.3678, 0.4103], ["P", 0.8811, 0.1341, 0.4073], ["P", 0.6315, 0.8713, 0.4067], ["P", 0.8813, 0.6301, 0.41], ["In", 0.0063, 0.2578, 0.3626], ["In", 0.2526, 0.0015, 0.3662], ["In", 0.0079, 0.7619, 0.3667], ["In", 0.2578, 0.5075, 0.3645], ["In", 0.5074, 0.2519, 0.3646], ["In", 0.7538, 0.0037, 0.3639], ["In", 0.4983, 0.7483, 0.3645], ["In", 0.7567, 0.5039, 0.3639], ["P", 0.125, 0.125, 0.3189], ["P", 0.375, 0.375, 0.3189], ["P", 0.125, 0.625, 0.3189], ["P", 0.375, 0.875, 0.3189], ["P", 0.625, 0.125, 0.3189], ["P", 0.875, 0.375, 0.3189], ["P", 0.625, 0.625, 0.3189], ["P", 0.875, 0.875, 0.3189], ["In", 0.0, 0.0, 0.2734], ["In", 0.25, 0.25, 0.2734], ["In", 0.0, 0.5, 0.2734], ["In", 0.25, 0.75, 0.2734], ["In", 0.5, 0.0, 0.2734], ["In", 0.75, 0.25, 0.2734], ["In", 0.5, 0.5, 0.2734], ["In", 0.75, 0.75, 0.2734], ["P", 0.125, 0.375, 0.2278], ["P", 0.375, 0.125, 0.2278], ["P", 0.125, 0.875, 0.2278], ["P", 0.375, 0.625, 0.2278], ["P", 0.625, 0.375, 0.2278], ["P", 0.875, 0.125, 0.2278], ["P", 0.625, 0.875, 0.2278], ["P", 0.875, 0.625, 0.2278], ["In", 0.0, 0.25, 0.1822], ["In", 0.25, 0.0, 0.1822], ["In", 0.0, 0.75, 0.1822], ["In", 0.25, 0.5, 0.1822], ["In", 0.5, 0.25, 0.1822], ["In", 0.75, 0.0, 0.1822], ["In", 0.5, 0.75, 0.1822], ["In", 0.75, 0.5, 0.1822], ["P", 0.125, 0.125, 0.1367], ["P", 0.375, 0.375, 0.1367], ["P", 0.125, 0.625, 0.1367], ["P", 0.375, 0.875, 0.1367], ["P", 0.625, 0.125, 0.1367], ["P", 0.875, 0.375, 0.1367], ["P", 0.625, 0.625, 0.1367], ["P", 0.875, 0.875, 0.1367], ["In", 0.9979, 0.0086, 0.0899], ["In", 0.2487, 0.2509, 0.0896], ["In", 0.0127, 0.492, 0.0893], ["In", 0.2533, 0.7446, 0.0917], ["In", 0.5087, 0.9909, 0.0913], ["In", 0.7588, 0.2456, 0.0918], ["In", 0.4989, 0.4989, 0.0914], ["In", 0.748, 0.7536, 0.0917], ["P", 0.1248, 0.3625, 0.0393], ["P", 0.3855, 0.1231, 0.0477], ["P", 0.1305, 0.8794, 0.0492], ["P", 0.3682, 0.6125, 0.0445], ["P", 0.6408, 0.382, 0.0487], ["P", 0.8772, 0.1331, 0.0392], ["P", 0.6249, 0.8659, 0.0424], ["P", 0.8907, 0.639, 0.0511], ["In", 0.9648, 0.2684, 0.9824], ["In", 0.2859, 0.9674, 0.0086], ["In", 0.9868, 0.7794, 0.0039], ["In", 0.2476, 0.4944, 0.9926], ["In", 0.5425, 0.2302, 0.0108], ["In", 0.7526, 0.9937, 0.9975], ["In", 0.5025, 0.7197, 0.9987], ["In", 0.7676, 0.5165, 0.0073], ["Be", 0.7205, 0.4384, 0.8033], ["O", 0.839, 0.1615, 0.7876], ["O", 0.3646, 0.315, 0.8885], ["Be", 0.2239, 0.39, 0.7284], ["O", 0.4793, 0.6228, 0.5414], ["Be", 0.704, 0.3194, 0.6111], ["O", 0.9075, 0.8438, 0.8924], ["Be", 0.8937, 0.2766, 0.777], ["O", 0.7585, 0.9302, 0.5619], ["Be", 0.8492, 0.4366, 0.736], ["Be", 0.5919, 0.5666, 0.5229], ["Be", 0.8357, 0.8228, 0.7877], ["Be", 0.4895, 0.9584, 0.8783], ["O", 0.5311, 0.2366, 0.5413], ["Be", 0.4615, 0.9103, 0.7388], ["O", 0.7245, 0.2307, 0.5178], ["Be", 0.489, 0.837, 0.6046], ["Be", 0.9778, 0.8919, 0.9313], ["Be", 0.5611, 0.7032, 0.5675], ["Be", 0.1327, 0.5657, 0.7903], ["O", 0.8039, 0.8577, 0.4931], ["Be", 0.0215, 0.3711, 0.5207], ["O", 0.9286, 0.2933, 0.5024], ["Be", 0.4421, 0.5852, 0.7127], ["Be", 0.8517, 0.3111, 0.8983], ["O", 0.3557, 0.6181, 0.8782], ["O", 0.4255, 0.028, 0.8347], ["O", 0.9253, 0.0156, 0.7041], ["Be", 0.903, 0.8871, 0.7143], ["Be", 0.884, 0.9301, 0.8593], ["O", 0.141, 0.3153, 0.5396], ["Be", 0.6331, 0.3355, 0.5355], ["Be", 0.5535, 0.615, 0.6419], ["Be", 0.3225, 0.4821, 0.5734], ["Be", 0.1429, 0.0063, 0.7806], ["O", 0.9209, 0.057, 0.8579], ["O", 0.3565, 0.3606, 0.5622], ["Be", 0.9902, 0.0846, 0.5768], ["Be", 0.6356, 0.7923, 0.878], ["Be", 0.6882, 0.9618, 0.8343], ["O", 0.287, 0.7449, 0.6153], ["O", 0.9277, 0.3216, 0.7304], ["Be", 0.0515, 0.3622, 0.7492], ["Be", 0.9509, 0.6219, 0.7794], ["O", 0.0345, 0.3109, 0.796], ["Be", 0.4901, 0.4622, 0.7832], ["O", 0.4007, 0.1577, 0.6029], ["Be", 0.3576, 0.2759, 0.7908], ["Be", 0.8422, 0.7297, 0.8976], ["Be", 0.2217, 0.7264, 0.5731], ["O", 0.3177, 0.3166, 0.7491], ["O", 0.3796, 0.9623, 0.706], ["Be", 0.0003, 0.7125, 0.5814], ["Be", 0.2607, 0.2517, 0.8718], ["Be", 0.8804, 0.0846, 0.6673], ["Be", 0.7739, 0.9828, 0.509], ["Be", 0.8254, 0.832, 0.5393], ["Be", 0.1994, 0.0049, 0.5721], ["O", 0.1447, 0.6522, 0.4777], ["O", 0.6958, 0.5496, 0.8266], ["O", 0.9489, 0.1946, 0.6582], ["O", 0.2321, 0.9868, 0.8134], ["O", 0.6326, 0.6157, 0.4782], ["Be", 0.2657, 0.3819, 0.5253], ["O", 0.1719, 0.932, 0.611], ["Be", 0.6338, 0.6626, 0.936], ["Be", 0.0266, 0.7289, 0.6684], ["O", 0.0049, 0.8139, 0.7045], ["O", 0.101, 0.5799, 0.9676], ["O", 0.8548, 0.6982, 0.7987], ["O", 0.3876, 0.8464, 0.9797], ["Be", 0.6499, 0.089, 0.6312], ["Be", 0.5568, 0.2, 0.7394], ["Be", 0.2825, 0.871, 0.6216], ["O", 0.2509, 0.1137, 0.886], ["Be", 0.0547, 0.3513, 0.8966], ["O", 0.3443, 0.3374, 0.489], ["Be", 0.5741, 0.5836, 0.8465], ["Be", 0.0965, 0.673, 0.9324], ["Be", 0.4471, 0.7261, 0.8887], ["Be", 0.7331, 0.6532, 0.7995], ["O", 0.305, 0.5274, 0.6148], ["O", 0.4064, 0.9302, 0.6251], ["O", 0.6418, 0.7175, 0.7725], ["O", 0.5411, 0.7239, 0.616], ["O", 0.5524, 0.4284, 0.5104], ["O", 0.2415, 0.5854, 0.818], ["Be", 0.1328, 0.5914, 0.5231], ["Be", 0.1685, 0.0352, 0.915], ["Be", 0.8964, 0.4391, 0.6103], ["Be", 0.1208, 0.3272, 0.5909], ["Be", 0.8089, 0.6374, 0.5658], ["O", 0.5263, 0.291, 0.7063], ["Be", 0.5481, 0.3009, 0.8095], ["Be", 0.6069, 0.4036, 0.73], ["Be", 0.9238, 0.2564, 0.6171], ["O", 0.8436, 0.5428, 0.5935], ["O", 0.6524, 0.5303, 0.6396], ["O", 0.5302, 0.4832, 0.8835], ["Be", 0.2267, 0.6176, 0.8644], ["Be", 0.8627, 0.1966, 0.5304], ["Be", 0.5406, 0.1359, 0.9396], ["O", 0.8997, 0.4394, 0.9758], ["O", 0.037, 0.4955, 0.5125], ["Be", 0.3362, 0.6386, 0.6346], ["O", 0.6444, 0.0587, 0.8086], ["Be", 0.9949, 0.2681, 0.693], ["Be", 0.2045, 0.3332, 0.6661], ["O", 0.1116, 0.094, 0.5587], ["O", 0.9003, 0.1816, 0.5768], ["O", 0.5522, 0.7101, 0.8585], ["O", 0.6164, 0.3855, 0.7797], ["O", 0.2975, 0.4142, 0.687], ["O", 0.4815, 0.4745, 0.7334], ["Be", 0.7043, 0.5155, 0.5929], ["O", 0.8871, 0.9024, 0.9729], ["Be", 0.6764, 0.8231, 0.7459], ["Be", 0.3497, 0.2846, 0.606], ["Be", 0.4494, 0.9858, 0.6669], ["Be", 0.3715, 0.4601, 0.6494], ["O", 0.8886, 0.7322, 0.5556], ["O", 0.8956, 0.6081, 0.8895], ["Be", 0.1339, 0.1846, 0.5262], ["O", 0.4361, 0.5901, 0.6652], ["Be", 0.0211, 0.4765, 0.9616], ["Be", 0.3656, 0.5814, 0.8298], ["O", 0.9399, 0.3913, 0.8735], ["O", 0.6, 0.0684, 0.5805], ["Be", 0.8463, 0.4886, 0.8874], ["Be", 0.5166, 0.6817, 0.7766], ["Be", 0.5212, 0.0921, 0.8111], ["Be", 0.6204, 0.9552, 0.5549], ["Be", 0.0279, 0.0263, 0.7335], ["Be", 0.5253, 0.1817, 0.5878], ["O", 0.0136, 0.5394, 0.8199], ["O", 0.6766, 0.6234, 0.559], ["O", 0.6561, 0.6242, 0.9802], ["O", 0.8026, 0.8539, 0.7425], ["O", 0.0756, 0.6693, 0.7654], ["Be", 0.3902, 0.0349, 0.591], ["O", 0.0149, 0.0302, 0.7824], ["Be", 0.7237, 0.1129, 0.7757], ["O", 0.5882, 0.9084, 0.7306], ["O", 0.7261, 0.4372, 0.7125], ["Be", 0.6233, 0.0201, 0.7082], ["O", 0.2306, 0.8028, 0.7257], ["Be", 0.3474, 0.0738, 0.9149], ["O", 0.2156, 0.2979, 0.6208], ["Be", 0.4367, 0.5498, 0.915], ["Be", 0.4466, 0.3356, 0.5248], ["Be", 0.6324, 0.3927, 0.8827], ["O", 0.4055, 0.8535, 0.8934], ["Be", 0.5275, 0.2852, 0.6571], ["O", 0.1189, 0.3083, 0.7019], ["O", 0.6166, 0.9189, 0.87], ["O", 0.1594, 0.0128, 0.7324], ["O", 0.3738, 0.4647, 0.9483], ["O", 0.2636, 0.2153, 0.8191], ["Be", 0.3567, 0.6342, 0.5315], ["O", 0.4297, 0.6864, 0.7399], ["O", 0.2716, 0.9908, 0.9426], ["O", 0.0106, 0.7707, 0.6239], ["O", 0.0006, 0.3643, 0.6031], ["O", 0.6174, 0.229, 0.6271], ["Be", 0.2861, 0.089, 0.8371], ["O", 0.4911, 0.1961, 0.7827], ["O", 0.5673, 0.0362, 0.6655], ["O", 0.1406, 0.1486, 0.4808], ["O", 0.9236, 0.5423, 0.7399], ["O", 0.8772, 0.0693, 0.5058], ["O", 0.8068, 0.3656, 0.637], ["O", 0.1102, 0.6722, 0.5615], ["O", 0.7527, 0.4004, 0.9003], ["O", 0.1167, 0.6366, 0.8867], ["O", 0.4813, 0.5799, 0.8065], ["O", 0.0442, 0.0195, 0.9224], ["Be", 0.0077, 0.6017, 0.8629], ["O", 0.7772, 0.0482, 0.6382], ["O", 0.3031, 0.7551, 0.5347], ["Be", 0.7327, 0.4533, 0.6657], ["Be", 0.6249, 0.1415, 0.5313], ["O", 0.3988, 0.8608, 0.7772], ["O", 0.0767, 0.3682, 0.943], ["O", 0.5227, 0.8548, 0.5578], ["O", 0.5845, 0.2978, 0.8556], ["O", 0.661, 0.1246, 0.7334], ["O", 0.8038, 0.9065, 0.8224], ["O", 0.4386, 0.3537, 0.6353], ["Be", 0.0521, 0.5686, 0.7265], ["O", 0.9559, 0.975, 0.5983], ["Be", 0.3615, 0.8842, 0.9358], ["Be", 0.8251, 0.9873, 0.6], ["Be", 0.3523, 0.9404, 0.8092], ["O", 0.4264, 0.3772, 0.8138], ["Be", 0.9584, 0.4149, 0.8216], ["Be", 0.0444, 0.8945, 0.6164], ["Be", 0.9573, 0.1, 0.9004], ["Be", 0.9211, 0.0786, 0.8101], ["Be", 0.1087, 0.7413, 0.7252], ["Be", 0.3842, 0.8721, 0.5326], ["O", 0.0626, 0.7905, 0.9467], ["Be", 0.4021, 0.3424, 0.9324], ["O", 0.6334, 0.1105, 0.973], ["O", 0.0934, 0.6339, 0.6883], ["O", 0.3218, 0.9803, 0.5555], ["O", 0.9058, 0.2098, 0.9213], ["Be", 0.4611, 0.3657, 0.8616], ["O", 0.7152, 0.7304, 0.9089], ["O", 0.1396, 0.3026, 0.868], ["Be", 0.3349, 0.7695, 0.7496], ["O", 0.8392, 0.3929, 0.7957], ["O", 0.6336, 0.0222, 0.5059], ["O", 0.4977, 0.6669, 0.9329], ["Be", 0.251, 0.9314, 0.7186], ["O", 0.6805, 0.3933, 0.5741], ["O", 0.4728, 0.0566, 0.9127], ["O", 0.2677, 0.5299, 0.5321], ["Be", 0.4033, 0.3637, 0.7172], ["O", 0.4792, 0.2518, 0.952], ["Be", 0.1391, 0.2754, 0.8223], ["O", 0.3945, 0.8828, 0.4835], ["O", 0.1347, 0.4692, 0.7514]]}, "structure_after_r2scan": {"lattice_angstrom": [[11.81, 0.0, 0.0], [0.0, 11.81, 0.0], [0.0, 0.0, 32.402]], "sites_fractional": [["In", 0.9934, 0.0381, 0.4628], ["In", 0.2471, 0.2402, 0.4456], ["In", 0.0257, 0.5319, 0.4494], ["In", 0.2487, 0.7675, 0.4617], ["In", 0.5003, 0.9751, 0.4575], ["In", 0.7749, 0.2698, 0.4584], ["In", 0.5095, 0.4955, 0.451], ["In", 0.7268, 0.7305, 0.4546], ["P", 0.123, 0.378, 0.4069], ["P", 0.3877, 0.1153, 0.4108], ["P", 0.1149, 0.8907, 0.4173], ["P", 0.3694, 0.6253, 0.4142], ["P", 0.6356, 0.3693, 0.4095], ["P", 0.8683, 0.13, 0.4091], ["P", 0.6223, 0.867, 0.4075], ["P", 0.8725, 0.6292, 0.4098], ["In", 0.998, 0.25, 0.3635], ["In", 0.2474, 0.9976, 0.3666], ["In", 0.0036, 0.7584, 0.3669], ["In", 0.2528, 0.5032, 0.3644], ["In", 0.5021, 0.2476, 0.3644], ["In", 0.7476, 0.9976, 0.3645], ["In", 0.4928, 0.743, 0.3647], ["In", 0.7529, 0.5016, 0.3636], ["P", 0.125, 0.125, 0.3189], ["P", 0.375, 0.375, 0.3189], ["P", 0.125, 0.625, 0.3189], ["P", 0.375, 0.875, 0.3189], ["P", 0.625, 0.125, 0.3189], ["P", 0.875, 0.375, 0.3189], ["P", 0.625, 0.625, 0.3189], ["P", 0.875, 0.875, 0.3189], ["In", 0.0, 0.0, 0.2734], ["In", 0.25, 0.25, 0.2734], ["In", 0.0, 0.5, 0.2734], ["In", 0.25, 0.75, 0.2734], ["In", 0.5, 0.0, 0.2734], ["In", 0.75, 0.25, 0.2734], ["In", 0.5, 0.5, 0.2734], ["In", 0.75, 0.75, 0.2734], ["P", 0.125, 0.375, 0.2278], ["P", 0.375, 0.125, 0.2278], ["P", 0.125, 0.875, 0.2278], ["P", 0.375, 0.625, 0.2278], ["P", 0.625, 0.375, 0.2278], ["P", 0.875, 0.125, 0.2278], ["P", 0.625, 0.875, 0.2278], ["P", 0.875, 0.625, 0.2278], ["In", 0.0, 0.25, 0.1822], ["In", 0.25, 0.0, 0.1822], ["In", 0.0, 0.75, 0.1822], ["In", 0.25, 0.5, 0.1822], ["In", 0.5, 0.25, 0.1822], ["In", 0.75, 0.0, 0.1822], ["In", 0.5, 0.75, 0.1822], ["In", 0.75, 0.5, 0.1822], ["P", 0.125, 0.125, 0.1367], ["P", 0.375, 0.375, 0.1367], ["P", 0.125, 0.625, 0.1367], ["P", 0.375, 0.875, 0.1367], ["P", 0.625, 0.125, 0.1367], ["P", 0.875, 0.375, 0.1367], ["P", 0.625, 0.625, 0.1367], ["P", 0.875, 0.875, 0.1367], ["In", 0.9944, 0.01, 0.0901], ["In", 0.2454, 0.2536, 0.09], ["In", 0.0096, 0.4927, 0.0892], ["In", 0.2501, 0.7468, 0.0918], ["In", 0.5059, 0.9929, 0.0911], ["In", 0.7552, 0.2479, 0.0912], ["In", 0.4953, 0.501, 0.0911], ["In", 0.7452, 0.7551, 0.0913], ["P", 0.1141, 0.3564, 0.0397], ["P", 0.3801, 0.1247, 0.0481], ["P", 0.1224, 0.878, 0.0493], ["P", 0.3567, 0.6089, 0.0449], ["P", 0.6335, 0.3814, 0.0479], ["P", 0.8667, 0.1274, 0.0388], ["P", 0.6154, 0.8625, 0.0421], ["P", 0.8835, 0.636, 0.0505], ["In", 0.946, 0.2602, 0.9815], ["In", 0.2776, 0.9702, 0.0099], ["In", 0.9762, 0.7797, 0.0043], ["In", 0.2306, 0.4912, 0.9939], ["In", 0.5339, 0.2312, 0.0091], ["In", 0.7379, 0.9911, 0.9961], ["In", 0.4882, 0.7175, 0.9989], ["In", 0.7562, 0.5174, 0.0064], ["Be", 0.6911, 0.4268, 0.8034], ["O", 0.8106, 0.1499, 0.7868], ["O", 0.3348, 0.3048, 0.8897], ["Be", 0.1946, 0.3783, 0.7287], ["O", 0.4594, 0.6194, 0.5392], ["Be", 0.6795, 0.313, 0.6147], ["O", 0.8845, 0.8342, 0.8922], ["Be", 0.8626, 0.2664, 0.7764], ["O", 0.7304, 0.917, 0.5625], ["Be", 0.8201, 0.4296, 0.7346], ["Be", 0.5746, 0.5616, 0.5235], ["Be", 0.806, 0.8107, 0.7881], ["Be", 0.4627, 0.9491, 0.8792], ["O", 0.5112, 0.2315, 0.5413], ["Be", 0.4339, 0.8992, 0.7384], ["O", 0.7057, 0.2254, 0.5173], ["Be", 0.4602, 0.832, 0.6041], ["Be", 0.9564, 0.8831, 0.9305], ["Be", 0.5374, 0.6937, 0.5684], ["Be", 0.1045, 0.5532, 0.7911], ["O", 0.7894, 0.852, 0.4942], ["Be", 0.0028, 0.3656, 0.5196], ["O", 0.9083, 0.2884, 0.5023], ["Be", 0.4105, 0.5752, 0.7135], ["Be", 0.8241, 0.3019, 0.8991], ["O", 0.3277, 0.6098, 0.8793], ["O", 0.3974, 0.0177, 0.8358], ["O", 0.8982, 0.0049, 0.7041], ["Be", 0.875, 0.8769, 0.715], ["Be", 0.8576, 0.9199, 0.8591], ["O", 0.1193, 0.3085, 0.5399], ["Be", 0.6137, 0.3298, 0.5367], ["Be", 0.5217, 0.6101, 0.6425], ["Be", 0.2969, 0.4761, 0.5741], ["Be", 0.1158, 0.997, 0.7804], ["O", 0.8915, 0.0478, 0.8577], ["O", 0.3349, 0.3559, 0.5628], ["Be", 0.9491, 0.0625, 0.5629], ["Be", 0.6083, 0.7827, 0.8772], ["Be", 0.6605, 0.9519, 0.8351], ["O", 0.2568, 0.7386, 0.6171], ["O", 0.8967, 0.3125, 0.7299], ["Be", 0.0221, 0.3508, 0.7487], ["Be", 0.9222, 0.6106, 0.7789], ["O", 0.0054, 0.298, 0.7955], ["Be", 0.459, 0.452, 0.784], ["O", 0.3777, 0.1517, 0.6019], ["Be", 0.329, 0.2634, 0.7907], ["Be", 0.817, 0.7209, 0.8965], ["Be", 0.1978, 0.7218, 0.5735], ["O", 0.288, 0.3046, 0.7492], ["O", 0.3516, 0.9516, 0.7058], ["Be", 0.9775, 0.7036, 0.5823], ["Be", 0.2321, 0.2415, 0.8716], ["Be", 0.8532, 0.0734, 0.6672], ["Be", 0.7564, 0.9747, 0.5109], ["Be", 0.804, 0.8224, 0.5405], ["Be", 0.1709, 0.9971, 0.5685], ["O", 0.1295, 0.6485, 0.4778], ["O", 0.666, 0.5386, 0.8266], ["O", 0.9216, 0.183, 0.6577], ["O", 0.2045, 0.9754, 0.8134], ["O", 0.6237, 0.6076, 0.4794], ["Be", 0.2453, 0.3765, 0.5254], ["O", 0.1444, 0.9264, 0.6081], ["Be", 0.611, 0.6546, 0.9356], ["Be", 0.0045, 0.7225, 0.6691], ["O", 0.9773, 0.8034, 0.7062], ["O", 0.0828, 0.5717, 0.9676], ["O", 0.8256, 0.6855, 0.7984], ["O", 0.3749, 0.8466, 0.981], ["Be", 0.6248, 0.0799, 0.6313], ["Be", 0.5263, 0.1891, 0.7401], ["Be", 0.2524, 0.8653, 0.6219], ["O", 0.2246, 0.103, 0.8862], ["Be", 0.0284, 0.3422, 0.8961], ["O", 0.3266, 0.3349, 0.4897], ["Be", 0.5453, 0.5738, 0.8466], ["Be", 0.0742, 0.664, 0.9322], ["Be", 0.4204, 0.7177, 0.8896], ["Be", 0.7035, 0.6418, 0.7994], ["O", 0.2754, 0.5198, 0.6155], ["O", 0.3759, 0.9248, 0.6243], ["O", 0.6121, 0.7089, 0.7733], ["O", 0.5099, 0.7174, 0.6156], ["O", 0.5356, 0.4237, 0.5113], ["O", 0.2135, 0.5719, 0.819], ["Be", 0.113, 0.5865, 0.5229], ["Be", 0.1441, 0.0261, 0.9158], ["Be", 0.8681, 0.4263, 0.6134], ["Be", 0.0963, 0.3203, 0.5908], ["Be", 0.7859, 0.6271, 0.568], ["O", 0.4961, 0.2806, 0.7072], ["Be", 0.5179, 0.2897, 0.8104], ["Be", 0.5762, 0.3947, 0.7312], ["Be", 0.9147, 0.2342, 0.6145], ["O", 0.82, 0.5328, 0.5956], ["O", 0.6223, 0.5281, 0.6407], ["O", 0.5015, 0.4728, 0.8838], ["Be", 0.1989, 0.6059, 0.865], ["Be", 0.8399, 0.1968, 0.5306], ["Be", 0.519, 0.1297, 0.9391], ["O", 0.8829, 0.4317, 0.9753], ["O", 0.0199, 0.4894, 0.5111], ["Be", 0.3019, 0.6308, 0.6364], ["O", 0.6166, 0.0489, 0.8095], ["Be", 0.9637, 0.2599, 0.6921], ["Be", 0.176, 0.3232, 0.6661], ["O", 0.0806, 0.0787, 0.5517], ["O", 0.8767, 0.1721, 0.5755], ["O", 0.5235, 0.7006, 0.8588], ["O", 0.586, 0.3731, 0.7806], ["O", 0.2679, 0.4051, 0.6874], ["O", 0.4503, 0.4645, 0.7343], ["Be", 0.6802, 0.5073, 0.5953], ["O", 0.871, 0.8962, 0.973], ["Be", 0.6475, 0.813, 0.7459], ["Be", 0.3255, 0.2776, 0.6061], ["Be", 0.4209, 0.9767, 0.6666], ["Be", 0.3425, 0.4517, 0.65], ["O", 0.8651, 0.7212, 0.5568], ["O", 0.8678, 0.5982, 0.8891], ["Be", 0.1128, 0.1789, 0.5243], ["O", 0.4052, 0.5832, 0.6661], ["Be", 0.0048, 0.4674, 0.9613], ["Be", 0.3375, 0.5716, 0.8308], ["O", 0.9121, 0.3814, 0.8741], ["O", 0.5802, 0.0641, 0.5802], ["Be", 0.8179, 0.4787, 0.8871], ["Be", 0.4869, 0.6724, 0.7771], ["Be", 0.4929, 0.0813, 0.8119], ["Be", 0.5964, 0.9497, 0.555], ["Be", 0.0009, 0.0165, 0.7334], ["Be", 0.5032, 0.1753, 0.5877], ["O", 0.9853, 0.5265, 0.8202], ["O", 0.6533, 0.6155, 0.5612], ["O", 0.6399, 0.6218, 0.98], ["O", 0.7739, 0.8443, 0.7432], ["O", 0.048, 0.6572, 0.7663], ["Be", 0.3607, 0.0296, 0.5902], ["O", 0.9872, 0.0176, 0.7824], ["Be", 0.6945, 0.1008, 0.7758], ["O", 0.56, 0.8971, 0.7295], ["O", 0.6937, 0.4354, 0.7148], ["Be", 0.5948, 0.0098, 0.7077], ["O", 0.2008, 0.797, 0.7286], ["Be", 0.3225, 0.0675, 0.9152], ["O", 0.1905, 0.2893, 0.6208], ["Be", 0.4125, 0.5411, 0.9159], ["Be", 0.4269, 0.3315, 0.5254], ["Be", 0.6032, 0.3812, 0.8835], ["O", 0.3791, 0.8447, 0.8949], ["Be", 0.4994, 0.2753, 0.658], ["O", 0.0885, 0.2981, 0.7014], ["O", 0.5889, 0.9095, 0.8708], ["O", 0.1328, 0.008, 0.7322], ["O", 0.353, 0.4567, 0.9492], ["O", 0.2356, 0.2032, 0.8192], ["Be", 0.3352, 0.6299, 0.5317], ["O", 0.3985, 0.6758, 0.741], ["O", 0.2484, 0.9856, 0.9442], ["O", 0.988, 0.7642, 0.6245], ["O", 0.9747, 0.3523, 0.6044], ["O", 0.5915, 0.2212, 0.6285], ["Be", 0.2583, 0.0774, 0.8374], ["O", 0.461, 0.1847, 0.7836], ["O", 0.539, 0.0271, 0.665], ["O", 0.1247, 0.1503, 0.4784], ["O", 0.8973, 0.5327, 0.7388], ["O", 0.8692, 0.056, 0.512], ["O", 0.775, 0.3662, 0.6418], ["O", 0.0873, 0.6664, 0.5613], ["O", 0.724, 0.3908, 0.9009], ["O", 0.0883, 0.6247, 0.8867], ["O", 0.452, 0.5699, 0.8072], ["O", 0.0193, 0.0119, 0.9217], ["Be", 0.9796, 0.5901, 0.8628], ["O", 0.7516, 0.0348, 0.6383], ["O", 0.2825, 0.7509, 0.5363], ["Be", 0.7006, 0.4529, 0.6679], ["Be", 0.6063, 0.1364, 0.5315], ["O", 0.3738, 0.8514, 0.7778], ["O", 0.0567, 0.3582, 0.9421], ["O", 0.4961, 0.8539, 0.5581], ["O", 0.5537, 0.2862, 0.8566], ["O", 0.6302, 0.1135, 0.7339], ["O", 0.7741, 0.8926, 0.8235], ["O", 0.412, 0.3466, 0.6364], ["Be", 0.0269, 0.5593, 0.7266], ["O", 0.9267, 0.9604, 0.5928], ["Be", 0.34, 0.8796, 0.9374], ["Be", 0.798, 0.972, 0.6003], ["Be", 0.3252, 0.9296, 0.8099], ["O", 0.396, 0.3663, 0.8145], ["Be", 0.9295, 0.4027, 0.8216], ["Be", 0.0175, 0.8878, 0.6134], ["Be", 0.9307, 0.0915, 0.8999], ["Be", 0.8941, 0.0697, 0.8097], ["Be", 0.0813, 0.7326, 0.727], ["Be", 0.3628, 0.8687, 0.5326], ["O", 0.0435, 0.783, 0.9459], ["Be", 0.3778, 0.3345, 0.9329], ["O", 0.6169, 0.1067, 0.9715], ["O", 0.072, 0.6269, 0.6893], ["O", 0.2958, 0.9783, 0.5535], ["O", 0.8788, 0.2003, 0.9217], ["Be", 0.431, 0.355, 0.8622], ["O", 0.69, 0.7222, 0.9075], ["O", 0.11, 0.2898, 0.8673], ["Be", 0.3061, 0.7609, 0.7509], ["O", 0.8102, 0.3813, 0.7967], ["O", 0.618, 0.0173, 0.5062], ["O", 0.475, 0.6577, 0.9336], ["Be", 0.2231, 0.924, 0.719], ["O", 0.6584, 0.384, 0.5763], ["O", 0.4479, 0.0486, 0.9139], ["O", 0.2465, 0.5254, 0.5328], ["Be", 0.3736, 0.3532, 0.7177], ["O", 0.4605, 0.2471, 0.9516], ["Be", 0.1099, 0.262, 0.8216], ["O", 0.3777, 0.877, 0.4836], ["O", 0.1062, 0.4576, 0.7516]]}, "definitions": "The barrier for holes is the channel's valence edge less the insulator's, and that for electrons is the insulator's conduction edge less the channel's. By our own rule, the glass's valence edge passes over one filled level for every 20 anions, which in oxides usually puts it 0.2 to 0.7 eV under the highest, and with nitrogen can put it further. Its conduction edge passes over up to as many empty levels that are spread over fewer than ten atoms.", "run_times": ["r²SCAN and HSE06 on the channel's crystal in our DFT code (8 atoms): 28 s on 16 vCPUs (AMD EPYC).", "melt, quench and vibrations of the glass with PET-MAD, 6 runs (152 atoms): 3,662 to 5,825 s each on 4 vCPUs (AMD EPYC).", "r²SCAN relaxation of the glass in our DFT code, 6 runs (152 atoms): 61 to 230 s each on 16 vCPUs (AMD EPYC, Intel Xeon).", "levels of the glass in our DFT code, once with HSE06 and twice with dielectric-dependent PBE0, 6 runs (152 atoms): 126 to 235 s each on 16 vCPUs (AMD EPYC, Intel Xeon).", "melt and quench of the insulator on the channel with PET-MAD, 10 runs (310 atoms): 820 to 2,294 s each on 16 vCPUs (AMD EPYC, Intel Xeon).", "r²SCAN relaxation of the stack in our DFT code, 10 runs (310 atoms): 160 to 337 s each on 16 vCPUs (AMD EPYC, Intel Xeon)."]}